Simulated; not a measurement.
{"formula": "Gd3VO5(OH)3", "space_group": "P2_1/m", "property": "Mössbauer parameters", "of": {"nucleus": "155Gd"}, "method": {"name": "r²SCAN", "program": "dft", "known_error": "In our tests its isomer shifts missed 17 measured ones by 0.02 mm/s on average, of a range of 0.7."}, "notes": ["The parameters are for atoms at rest. Velocities are for the γ ray of 86.5 keV. They are calculated without the U, on the structure and in the magnetic order that r²SCAN+U gave. The coupling is eQVzz, for the ground level's tabulated quadrupole moment Q of +1270 mb (Stone, IAEA, INDC(NDS)-0833, 2021). A site's number counts its element's sites in the structure's order.", "The isomer shift is against a source in SmPd₃, from the density at the nucleus by a straight line that is fitted to the measured shifts of 17 sites. Thirteen of those sites are in closely related silicides, and none is in an oxide. In our tests on three metals, Vzz was 0.4 to 1.6 times the measured one.", "Spin–orbit coupling is left out, which can move the gradients at and beside Gd. In our tests it moved some heavy elements' by next to nothing, and Bi's in Bi₂Se₃ by over half.", "The gradients are those of the magnetic state, whose order, uneven filling of the orbitals or slight distortion can give a site a gradient or an asymmetry that the structure's symmetry forbids.", "Where the asymmetry is near 1, the signs and Vzz's axis say little.", "The remaining notes are on the crystal's structure and ground state.", "In our tests on oxides, the gap in r²SCAN with a U missed measured ones by 0.5 eV on average, and was about as often too wide as too narrow.", "r²SCAN+U can choose the wrong magnetic order, or give one to a crystal that really has none."], "caution": "The crystal's structure or ground state is in some doubt; see the notes after the results.", "structure": {"cell": {"a": 5.579, "b": 10.378, "c": 6.027, "beta": 104.98}, "sites": [["Gd", "2e", 0.2289, 0.25, 0.2022], ["Gd", "4f", 0.3131, 0.0406, 0.696], ["V", "2e", 0.8122, 0.25, 0.5364], ["O", "2e", 0.4402, 0.25, 0.8979], ["O", "2e", 0.9366, 0.25, 0.8254], ["O", "4f", 0.006, 0.6257, 0.5983], ["O", "4f", 0.2704, 0.0205, 0.0663], ["O", "4f", 0.4575, 0.6308, 0.5396], ["H", "2e", 0.6176, 0.25, 0.9141], ["H", "4f", 0.1567, 0.5438, 0.0941]], "relaxed_in": "r²SCAN+U (U = 1 eV on V)", "starting_structure": "a guess, made by putting other elements into another crystal's structure, and relaxing or resizing it with learned potentials"}, "values": {"sites": {"Gd1": {"isomer_shift_mm_per_s": 0.56, "quadrupole_coupling_mm_per_s": -3.07, "Vzz_1e21_V_per_m2": -6.98, "asymmetry": 0.93, "Vzz_axis": "at 73° to its shortest bond (to O)"}, "Gd2": {"isomer_shift_mm_per_s": 0.52, "quadrupole_coupling_mm_per_s": -4.1, "Vzz_1e21_V_per_m2": -9.31, "asymmetry": 0.65, "Vzz_axis": "at 56° to its shortest bond (to O)"}}, "mean_isomer_shift_mm_per_s": 0.53}, "ground_state": {"method": "r²SCAN+U", "program": "dft", "energy_above_hull_meV_per_atom": 0, "magnetic_order": "antiferromagnetic"}, "notes_on_the_results": {"notes": ["No hyperfine field is given, since in our tests at Eu and Gd its contact part was 3 to 8 times the whole measured field.", "The remaining notes are on the crystal's structure and ground state.", "The electrons with a U may settle in several states, and this is the lowest that a search found in this cell."]}, "run_times": {"this_property": ["r²SCAN single point, 2 runs (30 atoms, spin-polarised): 63 s (32 k-points) and 2.0 min (126 k-points) on 16 vCPUs (Intel Xeon).", "r²SCAN single point with electric field gradients (30 atoms, 126 k-points, spin-polarised): 2.5 min on 16 vCPUs (Intel Xeon).", "Together these used 89 vCPU-minutes."]}}